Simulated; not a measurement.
{"step": "BO* → B* + O*", "face": "Mo(111)", "about": "Part of a network of reactions for the thermal atomic layer deposition of Mo on itself. The slab was cut from the crystal at rev-vdW-DF2's lattice (a = 3.149 Å), and is 9.7 Å thick, with its lowest 50% of atoms held. In rev-vdW-DF2 its surface energy is 8% above that of the lowest face that was tried, (110). In rev-vdW-DF2's tests of this slab with Cl, CO and an adatom, a finer k-mesh than the energies' moved an energy of adsorption by up to 0.03 eV (1.5%), a wider cell (where the site was the same) by 0.010 eV (0.6%), and more held layers by 0.06 eV (3.7%), where the percentages are of those energies' mean size.", "method": "Plane-wave PAW DFT in our DFT code. rev-vdW-DF2 made the structures and vibrations, from starts that learned potentials proposed, and r²SCAN+rVV10, optB88-vdW and RPBE are single points on those structures. optB88-vdW is close kin to rev-vdW-DF2, so their agreement shows little, and RPBE has no dispersion, so it binds large fragments too weakly. A star marks what is adsorbed. Each fragment is alone in its cell on a clean face, where a film that grows is crowded and rough. Energies are electronic, with no zero-point energy unless they say so. The slab is Mo84, with its lowest 42 atoms held, in a cell of 1.20 nm² by 25 Å, with a dipole correction. Its k-mesh is 2×2 shifted for structures and 3×3 shifted for energies, which are extrapolated from a Gaussian smearing of 0.2 eV. Each energy had a search for lower electronic states. rev-vdW-DF2's also tested for a magnet, and the other methods have spin only where it found one. Wavenumbers are with the slab held still, so by the reduced mass the stretch of a bond to one of its atoms is too low, by up to about half where that atom is much the lighter. Reactants and products are each at their lowest found, and apart, from runs that aren't among those timed here. Atoms count as bonded within 1.22 times the sum of their covalent radii plus 0.1 Å, and hollows of different stacking aren't told apart.", "search": "The learned potential PET-MAD began 18 scans and 40 guesses with the bonds half made, and refined the lowest, which it also tried at 24 other places. Another learned potential climbed from 32 copies of the lowest tops. DFT tried 1 of the lowest paths, and a lower one may exist. Moves between sites and conformers are taken to be faster than the step. One calculator jumped between all these structures, which is the likely cause of any warning on its trajectory's energy.", "known_errors": ["Against 15 barriers of small molecules on Ru, Rh, Ir and NiAl, derived from measurements (three are those of functionals that match molecular beams, one of them RPBE), the mean absolute error was 0.41 eV (46% of the mean size) in rev-vdW-DF2, 0.50 (55%) in r²SCAN+rVV10, 0.35 (39%) in optB88-vdW and 0.16 (18%) in RPBE. On average rev-vdW-DF2 put the 7 from the gas 0.56 eV (77%) too low, the 5 splittings on the surface 0.29 eV (31%) too low and the 3 recombinations 0.28 eV (22%) too high. In rev-vdW-DF2, 29 differences between them of over 0.2 eV (0.87 on average) were 58% off, and 86% had the right sign. So rev-vdW-DF2 missed our pass mark (0.2 eV and 25%, with differences under 50% off and 85% right in sign). RPBE met it. Trends between faces are barely tested. No measured case had a halogen, a precursor or a large ligand, or was on Mo or a silicide.", "No measured case had B, Si, P, a bare cluster or a C–C scission, and the error in an energy of formation grows with each atom.", "A random 162 steps were searched again on PET-MAD alone, about three times as hard and from another seed. In rev-vdW-DF2 its top was over 0.1 eV lower (about 14% of a typical barrier) in 24, and that much higher in 11. Only 10 of the lower ones were converged saddles that lead to the products, and those were at most 0.5 eV lower.", "As a test of the program alone, VASP made r²SCAN+rVV10 single points on the same structures for 1099 steps of smaller fragments without spin. Its barriers differed from our DFT code's by a mean 0.004 eV (0.6% of their mean size), and by at most 0.03."], "outcome": "The top is a saddle that was converged on DFT's forces, with a negative curvature along its mode. DFT relaxations from its two sides gave the structures before and after it. Those could stop at 0.05 eV/Å, so either may be a shelf and no true minimum.", "top_above_the_reactants_eV": {"rev-vdW-DF2": 0.88, "r²SCAN+rVV10": 0.93, "optB88-vdW": 0.92, "RPBE": 0.87, "range": "0.06 eV, 7% of their mean size (0.05 eV without RPBE)"}, "reaction_energy_eV": {"rev-vdW-DF2": 0.33, "r²SCAN+rVV10": 0.31, "optB88-vdW": 0.36, "RPBE": 0.42, "range": "0.11 eV, 31% of their mean size (0.05 eV without RPBE)", "signs": "agree"}, "rates": {"about": "By transition-state theory, at kT/h over the highest in free energy of the top and the two sides, with no tunnelling, diffusion or count of equivalent paths. Where two fragments meet, a constant is per site, and is to be multiplied by both coverages. The adsorbate's atoms vibrate harmonically on a rigid slab, with imaginary modes and those under 50 cm⁻¹ raised to that, which understates the entropy of what is loosely bound.", "°C": [200, 300, 400], "forward": {"rev-vdW-DF2_zero_point_change_to_the_top_eV": -0.03, "rev-vdW-DF2_prefactor_over_the_top_at_300_°C_per_s": "3.2e+12", "log10_rate_constant_per_s": {"rev-vdW-DF2": [3.4, 5.0, 6.1], "r²SCAN+rVV10": [2.9, 4.6, 5.8], "optB88-vdW": [3.0, 4.7, 5.8], "RPBE": [3.6, 5.1, 6.3], "range": [0.7, 0.5, 0.5], "range_without_RPBE": [0.5, 0.4, 0.3]}}, "backward": {"rev-vdW-DF2_zero_point_change_to_the_top_eV": 0.0, "rev-vdW-DF2_prefactor_over_the_top_at_300_°C_per_s": "2.6e+12", "log10_rate_constant_per_s": {"rev-vdW-DF2": [6.5, 7.5, 8.3], "r²SCAN+rVV10": [5.9, 7.0, 7.8], "optB88-vdW": [6.5, 7.5, 8.3], "RPBE": [7.6, 8.5, 9.1], "range": [1.7, 1.5, 1.3], "range_without_RPBE": [0.6, 0.5, 0.5]}}}, "in_rev-vdW-DF2": {"apart": {"BO*": "B to 6 Mo; O to 3 Mo", "B*": "B to 7 Mo", "O*": "O to 4 Mo"}, "along_the_path": {"before": {"eV_against_the_top_on_the_structures_mesh": -0.88, "parting_B1–O2_Å": 1.38, "bonded": "B to 6 Mo; O to 3 Mo"}, "top": {"eV_against_the_top_on_the_structures_mesh": 0.0, "parting_B1–O2_Å": 2.21, "bonded": "B to 6 Mo; O to 3 Mo"}, "after": {"eV_against_the_top_on_the_structures_mesh": -0.01, "parting_B1–O2_Å": 2.38, "bonded": "B to 6 Mo; O to 3 Mo"}}, "at_the_top": {"bonds_to_the_slab_Å": {"B1–Mo(s)": [2.14, 2.17, 2.54, 2.55, 2.56, 2.56], "O2–Mo(s)": [2.05, 2.17, 2.18]}, "bader_charge_e": -1.61, "bader_charges_e": {"B1": -0.56, "O2": -1.05}, "work_function_eV": {"clean": 4.27, "with_it": 4.41}, "d_band_centre_of_the_bonded_atoms_when_clean_eV": -0.17, "largest_move_of_a_slab_atom_Å": 0.35, "wavenumbers_cm-1": "31i 183 251 378 477 510", "structure_Å": "B1 0.00 0.00 0.38; O2 0.70 -1.98 1.04; Mo(s) 0.15 -0.40 -1.72; Mo(s) -2.34 0.05 -0.66; Mo(s) 1.81 1.49 -0.66; Mo(s) -1.26 -2.19 0.12; Mo(s) -0.70 2.03 0.02; Mo(s) 2.36 -0.93 0.12; Mo(s) 1.04 -2.97 -0.72"}}, "run_times": ["a search for a fragment's poses with the learned potential PET-MAD (86 atoms): 398 s on 16 vCPUs (Intel Xeon).", "a search for a step's saddles with the learned potential PET-MAD (86 atoms): 358 s on 16 vCPUs (Intel Xeon).", "rev-vdW-DF2 search for a saddle and its ends in our DFT code, with the learned potential PET-MAD choosing the steps (86 atoms): 626 s on 16 vCPUs (Intel Xeon).", "rev-vdW-DF2 relaxation of a slab in our DFT code (84 atoms): 71 s on 16 vCPUs (Intel Xeon).", "rev-vdW-DF2 single point on a slab in our DFT code, with a search for lower electronic states, 3 runs (84 to 86 atoms): 55 to 929 s each on 16 vCPUs (AMD EPYC, Intel Xeon).", "r²SCAN+rVV10 single point on a slab in our DFT code, with a search for lower electronic states, 2 runs (84 to 86 atoms): 183 to 332 s each on 16 vCPUs (AMD EPYC).", "optB88-vdW single point on a slab in our DFT code, with a search for lower electronic states, 2 runs (84 to 86 atoms): 81 to 94 s each on 16 vCPUs (Intel Xeon).", "RPBE single point on a slab in our DFT code, with a search for lower electronic states, 2 runs (84 to 86 atoms): 142 to 168 s each on 16 vCPUs (Intel Xeon).", "searches for saddles and their ends with a learned potential, and not DFT (86 atoms): 18 s on one shared H100.", "rev-vdW-DF2 force constants of an adsorbate by finite differences in our DFT code (86 atoms): 517 s on 16 vCPUs (Intel Xeon)."]}